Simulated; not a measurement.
{"step": "Ta((CH3)3CN)(N(CH3)2)2(NH3)* → Ta((CH3)3CN)(HN(CH3)2)(N(CH3)2)(NH2)*", "face": "ε-TaN(10-11)", "about": "Part of a network of reactions for the thermal atomic layer deposition of TaN on itself. The slab was cut from the crystal at rev-vdW-DF2's lattice (a = 5.210, c = 2.913 Å), and is 9.2 Å thick, with its lowest 58% of atoms held and N outermost. In rev-vdW-DF2 it had the lowest surface energy of 12 endings with the film's own formula, of 4 low-index faces that aren't polar, each in its smallest cell. In rev-vdW-DF2's tests of this slab with Cl, CO and an adatom, a finer k-mesh than the energies' moved an energy of adsorption by up to 0.02 eV (0.7%), a wider cell (where the site was the same) by 0.006 eV (0.3%), and more held layers by 0.03 eV (1.1%), where the percentages are of those energies' mean size. Vibrations are taken on a rigid slab, so by the reduced mass the stretch of a bond to one of its N, other than H's, can be a quarter or more too low. The film is taken to be this form of the crystal, though it may grow in another, or be amorphous.", "method": "Plane-wave PAW DFT in our DFT code. rev-vdW-DF2 made the structures and vibrations, from starts that learned potentials proposed, and r²SCAN+rVV10, optB88-vdW and RPBE are single points on those structures. optB88-vdW is close kin to rev-vdW-DF2, so their agreement shows little, and RPBE has no dispersion, so it binds large fragments too weakly. A star marks what is adsorbed. Each fragment is alone in its cell on a clean face, where a film that grows is crowded and rough. Energies are electronic, with no zero-point energy unless they say so. The slab is Ta84N84, with its lowest 98 atoms held, in a cell of 1.96 nm² by 27.5 Å, with a dipole correction. Its k-mesh is 2×2 shifted for structures and 2×2 shifted for energies, which are extrapolated from a Gaussian smearing of 0.2 eV. Each energy had a search for lower electronic states. rev-vdW-DF2's also tested for a magnet, and the other methods have spin only where it found one. Wavenumbers are with the slab held still, so by the reduced mass the stretch of a bond to one of its atoms is too low, by up to about half where that atom is much the lighter. Reactants and products are each at their lowest found, and apart, from runs that aren't among those timed here. Atoms count as bonded within 1.22 times the sum of their covalent radii plus 0.1 Å, and hollows of different stacking aren't told apart.", "search": "The learned potential PET-MAD began 18 scans and 40 guesses with the bonds half made, and refined the lowest, which it also tried at 24 other places. Another learned potential climbed from 32 copies of the lowest tops. DFT tried 2 of the lowest paths, and a lower one may exist. Moves between sites and conformers are taken to be faster than the step. One calculator jumped between all these structures, which is the likely cause of any warning on its trajectory's energy.", "known_errors": ["Against 15 barriers of small molecules on Ru, Rh, Ir and NiAl, derived from measurements (three are those of functionals that match molecular beams, one of them RPBE), the mean absolute error was 0.41 eV (46% of the mean size) in rev-vdW-DF2, 0.50 (55%) in r²SCAN+rVV10, 0.35 (39%) in optB88-vdW and 0.16 (18%) in RPBE. On average rev-vdW-DF2 put the 7 from the gas 0.56 eV (77%) too low, the 5 splittings on the surface 0.29 eV (31%) too low and the 3 recombinations 0.28 eV (22%) too high. In rev-vdW-DF2, 29 differences between them of over 0.2 eV (0.87 on average) were 58% off, and 86% had the right sign. So rev-vdW-DF2 missed our pass mark (0.2 eV and 25%, with differences under 50% off and 85% right in sign). RPBE met it. Trends between faces are barely tested. No measured case had a halogen, a precursor or a large ligand, or was on Mo or a silicide.", "In all 26 whole reactions that were checked against tabulated enthalpies (of metal halides, carbonyls and RuO₄), all four methods put the way from the gaseous precursor to the film too far uphill, by a mean 1.6 to 1.9 eV a molecule (47% to 57% of the mean size). Their spread doesn't show this error, and how it's shared among the steps is unknown.", "A random 162 steps were searched again on PET-MAD alone, about three times as hard and from another seed. In rev-vdW-DF2 its top was over 0.1 eV lower (about 14% of a typical barrier) in 24, and that much higher in 11. Only 10 of the lower ones were converged saddles that lead to the products, and those were at most 0.5 eV lower.", "As a test of the program alone, VASP made r²SCAN+rVV10 single points on the same structures for 1099 steps of smaller fragments without spin. Its barriers differed from our DFT code's by a mean 0.004 eV (0.6% of their mean size), and by at most 0.03."], "outcome": "The top is a saddle that was converged on DFT's forces, with a negative curvature along its mode. DFT relaxations from its two sides gave the structures before and after it. Those could stop at 0.05 eV/Å, so either may be a shelf and no true minimum.", "top_above_the_reactants_eV": {"rev-vdW-DF2": 0.79, "r²SCAN+rVV10": 0.8, "optB88-vdW": 0.8, "RPBE": 0.99, "range": "0.20 eV, 24% of their mean size (0.01 eV without RPBE)"}, "reaction_energy_eV": {"rev-vdW-DF2": -0.29, "r²SCAN+rVV10": -0.31, "optB88-vdW": -0.28, "RPBE": -0.06, "range": "0.25 eV, 106% of their mean size (0.03 eV without RPBE)", "signs": "agree"}, "rates": {"about": "By transition-state theory, at kT/h over the highest in free energy of the top and the two sides, with no tunnelling, diffusion or count of equivalent paths. Where two fragments meet, a constant is per site, and is to be multiplied by both coverages. The adsorbate's atoms vibrate harmonically on a rigid slab, with imaginary modes and those under 50 cm⁻¹ raised to that, which understates the entropy of what is loosely bound.", "°C": [200, 300, 400], "forward": {"rev-vdW-DF2_zero_point_change_to_the_top_eV": -0.21, "rev-vdW-DF2_prefactor_over_the_top_at_300_°C_per_s": "5.6e+12", "log10_rate_constant_per_s": {"rev-vdW-DF2": [6.5, 7.6, 8.5], "r²SCAN+rVV10": [6.4, 7.6, 8.4], "optB88-vdW": [6.3, 7.5, 8.3], "RPBE": [4.4, 5.9, 7.0], "range": [2.1, 1.7, 1.5], "range_without_RPBE": [0.2, 0.1, 0.2]}}, "backward": {"rev-vdW-DF2_zero_point_change_to_the_top_eV": -0.24, "rev-vdW-DF2_prefactor_over_the_top_at_300_°C_per_s": "6.6e+12", "log10_rate_constant_per_s": {"rev-vdW-DF2": [3.8, 5.5, 6.6], "r²SCAN+rVV10": [3.5, 5.2, 6.4], "optB88-vdW": [3.7, 5.4, 6.6], "RPBE": [4.1, 5.7, 6.9], "range": [0.6, 0.5, 0.5], "range_without_RPBE": [0.3, 0.3, 0.2]}}}, "in_rev-vdW-DF2": {"apart": {"Ta((CH3)3CN)(N(CH3)2)2(NH3)*": "Ta to 1 N and 3 Ta; H to 1 Ta; N to 1 Ta (×2)", "Ta((CH3)3CN)(HN(CH3)2)(N(CH3)2)(NH2)*": "Ta to 1 N and 4 Ta; N to 1 Ta (×3)"}, "along_the_path": {"before": {"eV_against_the_top_on_the_structures_mesh": -0.55, "parting_N34–H35_Å": 1.02, "forming_N29–H35_Å": 2.48, "bonded": "Ta to 1 N and 4 Ta; N to 1 Ta (×2); H to 1 Ta"}, "top": {"eV_against_the_top_on_the_structures_mesh": 0.0, "parting_N34–H35_Å": 1.29, "forming_N29–H35_Å": 1.3, "bonded": "Ta to 1 N and 4 Ta; N to 1 Ta (×2)"}, "after": {"eV_against_the_top_on_the_structures_mesh": -0.49, "parting_N34–H35_Å": 2.09, "forming_N29–H35_Å": 1.02, "bonded": "Ta to 1 N and 4 Ta; N to 1 Ta (×2)"}}, "at_the_top": {"bonds_to_the_slab_Å": {"Ta1–N(s)": [2.14], "Ta1–Ta(s)": [2.87, 3.06, 3.29, 3.56], "N15–Ta(s)": [2.09], "N20–Ta(s)": [2.22]}, "own_bonds_Å": {"C2–C6": 1.54, "C6–C7": 1.54, "C6–C11": 1.54, "Ta1–N15": 2.05, "C6–N15": 1.52, "Ta1–N20": 2.21, "C16–N20": 1.48, "N20–C21": 1.48, "Ta1–N29": 2.29, "C25–N29": 1.44, "N29–C30": 1.46, "Ta1–N34": 2.27, "N29–H35": 1.3, "N34–H35": 1.29}, "bader_charge_e": -0.27, "bader_charges_e": {"Ta1": 1.9, "C2": 0.01, "C6": 0.32, "C7": 0.02, "C11": 0.01, "N15": -1.31, "C16": 0.3, "N20": -1.19, "C21": 0.28, "C25": 0.35, "N29": -1.12, "C30": 0.31, "N34": -1.21}, "work_function_eV": {"clean": 4.27, "with_it": 3.36}, "d_band_centre_of_the_bonded_atoms_when_clean_eV": 0.9, "largest_move_of_a_slab_atom_Å": 0.27, "wavenumbers_cm-1": "1200i 61 68 80 89 98 113 129 137 141 159 163 177 197 201 215 223 225 236 249 253 259 264 283 295 300 308 323 348 360 375 397 426 444 445 474 489 502 538 583 595 673 756 853 884 891 902 934 940 998 1009 1011 1015 1042 1063 1087 1089 1122 1140 1144 1190 1194 1200 1203 1333 1335 1343 1371 1379 1387 1391 1405 1408 1412 1416 1420 1421 1425 1428 1437 1444 1445 1447 1454 1468 1482 1594 1627 2586 2759 2865 2894 2895 2898 2920 2941 2943 2946 2966 2975 2988 2992 3000 3005 3007 3041 3047 3049 3071 3402 3494", "structure_Å": "Ta1 0.00 0.00 1.46; C2 -2.96 -0.82 3.28; H3 -3.31 -1.56 2.56; H4 -1.98 -1.13 3.65; H5 -3.66 -0.81 4.13; C6 -2.94 0.57 2.61; C7 -2.60 1.71 3.59; H8 -3.28 1.66 4.46; H9 -2.75 2.68 3.09; H10 -1.57 1.69 3.96; C11 -4.39 0.83 2.17; H12 -5.04 0.85 3.06; H13 -4.76 0.04 1.51; H14 -4.49 1.81 1.67; N15 -1.96 0.61 1.45; C16 -0.36 -3.03 2.19; H17 -0.49 -2.89 3.28; H18 -0.06 -4.08 2.00; H19 -1.33 -2.87 1.70; N20 0.66 -2.09 1.68; C21 1.90 -2.30 2.46; H22 1.71 -2.20 3.54; H23 2.29 -3.32 2.28; H24 2.68 -1.59 2.16; C25 2.49 1.93 2.32; H26 2.89 2.19 1.29; H27 2.98 0.96 2.55; H28 2.87 2.70 3.02; N29 1.06 1.83 2.35; C30 0.45 3.16 2.38; H31 -0.64 3.11 2.30; H32 0.73 3.69 3.31; H33 0.82 3.79 1.54; N34 0.19 -0.03 3.72; H35 0.74 1.09 3.36; H36 0.78 -0.74 4.15; H37 -0.61 0.12 4.34; Ta(s) 0.36 0.73 -1.29; Ta(s) -2.10 -1.72 -0.85; Ta(s) 1.19 -2.06 -0.47; Ta(s) -2.22 1.59 -0.38; N(s) 1.69 -0.10 0.15"}}, "run_times": ["a search for a fragment's poses with the learned potential PET-MAD (205 atoms): 1,933 s on 16 vCPUs (AMD EPYC).", "a search for a step's saddles with the learned potential PET-MAD (205 atoms): 7,867 s on 16 vCPUs (Intel Xeon).", "rev-vdW-DF2 search for a saddle and its ends in our DFT code, with the learned potential PET-MAD choosing the steps (205 atoms): 6,183 s on 16 vCPUs (Intel Xeon).", "rev-vdW-DF2 relaxation of a slab in our DFT code (168 atoms): 202 s on 16 vCPUs (Intel Xeon).", "a run of our DFT code that needed more memory, 2 runs (168 to 205 atoms): 312 to 441 s each on 16 vCPUs (AMD EPYC).", "rev-vdW-DF2 single point on a slab in our DFT code, with a search for lower electronic states, 2 runs (168 to 205 atoms): 709 to 890 s each on 32 vCPUs (AMD EPYC).", "r²SCAN+rVV10 single point on a slab in our DFT code, with a search for lower electronic states, 2 runs (168 to 205 atoms): 905 to 1,000 s each on 16 vCPUs (AMD EPYC, Intel Xeon).", "optB88-vdW single point on a slab in our DFT code, with a search for lower electronic states, 2 runs (168 to 205 atoms): 496 to 603 s each on 16 vCPUs (Intel Xeon).", "RPBE single point on a slab in our DFT code, with a search for lower electronic states, 2 runs (168 to 205 atoms): 431 to 705 s each on 16 vCPUs (Intel Xeon).", "rev-vdW-DF2 single point on a slab in our DFT code, with a search for lower electronic states (168 atoms): 192 s on 16 vCPUs (AMD EPYC).", "searches for saddles and their ends with a learned potential, and not DFT (205 atoms): 23 s on one shared H100.", "rev-vdW-DF2 force constants of an adsorbate by finite differences in our DFT code, 7 runs (205 atoms): 2,950 to 5,597 s each on 16 vCPUs (AMD EPYC)."]}